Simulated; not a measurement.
{"formula": "K2GeOS2", "space_group": "C2/m", "property": "effective masses", "method": {"name": "r²SCAN+rVV10 without spin–orbit coupling or phonons, as the bare bands' conductivity masses, averaged over each edge's carriers at 300 K", "program": "The DFT code and BoltzTraP2 26.3.1", "known_error": "In our tests against HSE06 with spin–orbit coupling, r²SCAN's mean masses were 8% off for the electrons of 12 semiconductors and 13% off for the holes of nine, which were mostly too light."}, "notes": ["A carrier's mass is the harmonic mean over directions.", "The distance to the next band is the least at one k-point, among the states within 0.1 eV of the edge.", "Coordinates of k are in the reciprocal axes of the conventional cell.", "The remaining notes are on the crystal's structure and ground state.", "The gap in r²SCAN+rVV10 is typically 20 to 30% too narrow, by our tests."], "caution": "Some of these results are doubtful; see the notes after them.", "structure": {"cell": {"a": 13.364, "b": 6.323, "c": 9.184, "beta": 130.12}, "sites": [["K", "4i", 0.0669, 0, 0.3133], ["K", "4i", 0.3137, 0, 0.1985], ["Ge", "4i", 0.385, 0, 0.8252], ["O", "4g", 0, 0.2973, 0], ["S", "4i", 0.2024, 0, 0.7707], ["S", "4i", 0.3817, 0, 0.5887]], "relaxed_in": "r²SCAN+rVV10", "starting_structure": "a calculated one, made by putting other elements into a structure from the Materials Project or the Crystallography Open Database and relaxing it with the learned potential PET-OMat"}, "values": {"electron_mass_mₑ": 0.46, "electron_masses_by_direction_mₑ": {"at 7° from a": 0.37, "at 7° from the normal to the ab plane": 0.43, "along b": 0.63}, "electron_density_of_states_mass_mₑ": 0.45, "effective_density_of_conduction_states_at_300_K_per_cm3": 7.6e+18, "conduction_bottom_at": "Γ", "distance_to_the_next_conduction_band_eV": 1.28, "hole_mass_mₑ": 2.9, "hole_masses_by_direction_mₑ": {"at 4° from the normal to the ab plane": 1.9, "along b": 2.4, "at 4° from a": 14}, "hole_density_of_states_mass_mₑ": 5.3, "effective_density_of_valence_states_at_300_K_per_cm3": 3.1e+20, "valence_top_at": "zone-boundary point k = (1, 0, 0)", "distance_to_the_next_valence_band_eV": 0.02}, "ground_state": {"method": "r²SCAN+rVV10", "program": "dft", "energy_above_hull_meV_per_atom": 18, "magnetic_order": "none"}, "notes_on_the_results": {"notes": ["HSE06 puts the valence top at zone-boundary point k = (0, 0, 0.5), so the holes' masses may differ from these."]}, "run_times": {"this_property": ["r²SCAN+rVV10 single point with band energies, 6 runs (12 atoms, 36 k-points): from 7 s (bands at 55 k-points) to 16 s (bands at 320 k-points) on 16 vCPUs (AMD EPYC), summing to 68 s.", "BoltzTraP2, band interpolation and Boltzmann transport (12 atoms, 6 bands, 614 irreducible k-points): 23 s on 4 vCPUs (Intel Xeon).", "Together these used 20 vCPU-minutes."]}}